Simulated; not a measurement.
{"formula": "Cu2SiS3", "space_group": "Cmc2_1", "property": "vacancy", "of": {"defect": "Cu vacancy", "charge": 0}, "method": {"name": "r²SCAN supercell, relaxed in a fixed cell", "program": "dft", "known_error": "In 25 pure metals the vacancy's energy was 0.3 eV from the measured one on average and up to 1.1 eV off, and five vacancies other than O's in compounds with a gap were 0.2 to 1.1 eV too low; no alloy or metallic compound was checked, and of magnetic compounds only two oxides, whose O vacancies were 0.3 and 0.9 eV too high."}, "notes": ["It is in a supercell of 72 atoms that repeats every 10.9 Å.", "In the compound the chemical potential of Cu is at most its element's, and wherever it is lower, the vacancy costs less by as much.", "This functional tends to spread holes that may really be localised, with a distortion and a deep level, and no starting structure was made to localise one.", "Only the neutral defect was calculated, though in a crystal with a gap a charged one may cost less.", "The remaining notes are on the crystal's structure and ground state.", "r²SCAN puts Cu's and Ag's filled d levels too high, so such a compound's gap is typically 0.6 to 1.1 eV too narrow, and can close."], "caution": "Some of these results are doubtful; see the notes after them.", "values": {"formation_energy_with_its_atom_put_in_its_element_eV": 0.4, "the_same_with_no_atom_moved_eV": 0.56, "element_as": "fcc Cu (space group Fm-3m)", "change_of_net_moment_muB": null}, "structure": {"cell": {"a": 10.912, "b": 6.351, "c": 6.043}, "sites": [["Cu", "8b", 0.1614, 0.1638, 0], ["Si", "4a", 0, 0.3309, 0.471], ["S", "4a", 0, 0.3448, 0.8429], ["S", "8b", 0.1616, 0.177, 0.375]], "relaxed_in": "r²SCAN", "starting_structure": "a calculated one from the Materials Project"}, "ground_state": {"method": "r²SCAN", "program": "dft", "energy_above_hull_meV_per_atom": 8, "magnetic_order": "none"}, "notes_on_the_results": {"notes": ["Relaxing moves the nearest atoms: 4 S by 0.06 Å inwards on average.", "It has no moment in this cell, where both spins share an odd number of electrons equally, though a lone vacancy would have at least one unpaired. The crystal's gap in r²SCAN is 1.54 eV, and the vacancy leaves 1.0 holes in the valence band or near it. Electrons or holes crowd the band of so small a cell, and an estimate of that, 0.11 eV, has been taken off the energy. Even so, the vacancy's energy can lie 0.5 eV from a lone one's.", "A learned potential (PET-OMat) gave DFT its first guess, and found no other low minimum by pushing the atoms around this vacancy."]}, "run_times": {"this_property": ["The learned potential PET-OMat, relaxations of a supercell with a vacancy (71 atoms, 1 defect position): 44 s on 16 vCPUs (AMD EPYC).", "r²SCAN relaxation in a fixed cell, 2 runs (6 k-points, 4 steps): 29 s (72 atoms) and 30 s (71 atoms) on 16 vCPUs (AMD EPYC).", "r²SCAN single point, 4 runs (71 atoms): from 22 s (6 k-points) to 65 s (3×3×3 k-mesh) on 16 vCPUs, summing to 3.0 min.", "r²SCAN single point, 2 runs (12 atoms): 9 s (36 k-points) and 18 s (162 k-points) on 4 vCPUs (AMD EPYC).", "Together these used 78 vCPU-minutes.", "Its runs, timed or not, include those on the perfect crystal, but not any shared ones behind its element's energy."]}}